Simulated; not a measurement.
{"formula": "Ga3BN4", "space_group": "Cm", "property": "core-level binding energy in X-ray photoemission", "of": {"line": "Ga 2p3/2"}, "method": {"name": "HSE06 without the valence electrons' spin–orbit coupling, with a core electron taken out of one atom in a supercell of 72 atoms, and the valence electrons relaxed (ΔSCF)", "program": "dft", "known_error": "In our tests without moments, this calculation in HSE06 put 15 measured lines of elements past Ti too low by 0.4 to 2.8 eV, so only differences between one element's crystals should be set against measurements."}, "notes": ["The hole leaves the supercell charged. The DFT code adds 0.43 eV for its periodic images, with the electrons' permittivity of 5.3 to 5.5 that it gives in r²SCAN.", "Counted from the valence band's top, an energy tells as much of that top as of the atom's charge, and a spectrum that is counted from the Fermi level would lie higher.", "The sites of Ga are numbered as the structure lists them, and a value without a site is the mean over its atoms.", "The energies are the calculation's own, with no measured line to set their scale. In the supercell, the DFT code's search for a lower state of the electrons was off. Satellites, vibrations and surfaces are left out.", "The remaining notes are on the crystal's structure and ground state.", "The gap in r²SCAN is typically 20 to 30% too narrow, by our tests."], "caution": "The crystal's structure or ground state is in some doubt; see the notes after the results.", "values": {"binding_energy_from_the_valence_band_top_eV": 1112.62, "binding_energy_from_the_valence_band_top_by_site_eV": {"Ga1": 1112.64, "Ga2": 1112.7, "Ga3": 1112.51}, "counted_from": "the valence band's top"}, "structure": {"cell": {"a": 11.122, "b": 3.045, "c": 5.264, "beta": 117}, "sites": [["Ga", "2a", 0, 0, 0], ["Ga", "2a", 0.2404, 0, 0.5795], ["Ga", "2a", 0.4822, 0, 0.4809], ["B", "2a", 0.7351, 0, 0.0501], ["N", "2a", 0.0517, 0, 0.3894], ["N", "2a", 0.2871, 0, 0.256], ["N", "2a", 0.5748, 0, 0.8993], ["N", "2a", 0.8011, 0, 0.8373]], "relaxed_in": "r²SCAN", "starting_structure": "an ordered model of a disordered alloy, made by putting other elements into a structure from the Materials Project or the Crystallography Open Database and relaxing it with the learned potential PET-OMat"}, "ground_state": {"method": "r²SCAN", "program": "dft", "energy_above_hull_meV_per_atom": 271, "magnetic_order": "none"}, "notes_on_the_results": {"notes": ["The same calculation in plain r²SCAN gives a mean of 1118.60 eV. Part of that difference is the core's own, and alike in all of the element's crystals.", "The remaining notes are on the crystal's structure and ground state.", "Another structure of this formula, one from the Materials Project in space group P-43m, lies 45 meV per atom below the crystal."]}, "run_times": {"this_property": ["HSE06 single point (8 atoms, 48 k-points): 8 s on 16 vCPUs (AMD EPYC).", "r²SCAN DFPT permittivity and Born charges with their ground state (8 atoms, 240 k-points, further k-points of its own for the field's response): 15 s on 16 vCPUs (AMD EPYC).", "pydefect, image-charge correction: 2 s on 4 vCPUs (AMD EPYC).", "HSE06 ΔSCF core-level binding energy from a ground state and a spin-polarised core-hole run, 3 runs (72 atoms, 6 k-points): 21 to 22 min each on 16 vCPUs (AMD EPYC), summing to 64 min.", "r²SCAN single point (8 atoms, 54 k-points): 7 s on 4 vCPUs (AMD EPYC).", "r²SCAN ΔSCF core-level binding energy from a ground state and a spin-polarised core-hole run, 3 runs (72 atoms, 6 k-points): 57 to 78 s each on 16 vCPUs (AMD EPYC), summing to 3.3 min.", "Together these used 18 vCPU-hours."]}}